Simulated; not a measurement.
{"formula": "Ba2Zn7F18", "space_group": "P-1", "property": "refractive index and optical absorption", "method": {"name": "r²SCAN by independent particles, moved to HSE06's gap, without excitons, local fields, phonons or spin–orbit coupling", "program": "dft", "known_error": "In our tests on 54 crystals with direct gaps over 1.2 eV, it missed the refractive index measured below the gap by 3% on average, while Abbe numbers were about a quarter too high, and absorption near the edge was often only half the measured."}, "notes": ["The onsets rest on HSE06's gap, which is too narrow in such halides, and leave out excitons, which lower a real edge and so take back part of that error. In our tests on five, that gap lay from 1.5 eV under the measured edge of absorption to 0.3 above it.", "The remaining notes are on the crystal's structure and ground state.", "The gap of a halide in r²SCAN is typically 25 to 35% too narrow, by our tests."], "structure": {"cell": {"a": 7.015, "b": 7.298, "c": 7.484, "alpha": 94.25, "beta": 92.98, "gamma": 116.28}, "sites": [["Ba", "2i", 0.3152, 0.689, 0.1316], ["Zn", "1a", 0, 0, 0], ["Zn", "2i", 0.1792, 0.3804, 0.6941], ["Zn", "2i", 0.1913, 0.8717, 0.6794], ["Zn", "2i", 0.391, 0.2693, 0.3773], ["F", "2i", 0.0803, 0.283, 0.9299], ["F", "2i", 0.0925, 0.126, 0.263], ["F", "2i", 0.101, 0.6048, 0.7832], ["F", "2i", 0.1107, 0.7736, 0.4244], ["F", "2i", 0.2835, 0.0093, 0.9442], ["F", "2i", 0.2994, 0.1769, 0.6227], ["F", "2i", 0.3194, 0.5119, 0.4726], ["F", "2i", 0.4797, 0.561, 0.8233], ["F", "2i", 0.4982, 0.9264, 0.6838]], "relaxed_in": "r²SCAN", "starting_structure": "a measured one from the Crystallography Open Database"}, "values": {"refractive_index_at_long_wavelengths": 1.52, "electronic_permittivity": 2.31, "refractive_index_at_589_nm": 1.53, "refractive_index_at_589_nm_by_polarisation": {"at 33° from b": 1.52, "at 56° from c": 1.53, "at 32° from a": 1.53}, "birefringence_at_long_wavelengths": 0.011, "birefringence_at_589_nm": 0.011, "abbe_number": 92, "onset_of_direct_absorption_at_1_per_μm_eV": 7.62, "onset_above_band_gap_eV": 0.88, "onset_of_direct_absorption_at_10_per_μm_eV": 8.43, "direct_absorption_at_589_nm_per_μm": 0, "efficiency_of_an_ideal_solar_cell_0.5_μm_thick_by_direct_absorption_percent": 0.0}, "ground_state": {"method": "r²SCAN", "program": "dft", "energy_above_hull_meV_per_atom": 0, "magnetic_order": "none"}, "notes_on_the_results": {"notes": ["Every transition is moved up by 1.77 eV, which makes the least direct gap 6.78 eV, as in HSE06. The band gap in HSE06 is 6.74 eV, and without phonons nothing is absorbed between the two.", "The transition across r²SCAN's least direct gap, at Γ, is forbidden or nearly so: its Kane energy 2|p|²/m is under 0.01 eV. The first transition at that point whose mean Kane energy is 1 eV or more lies 1.16 eV higher.", "Direct absorption that is under 1 per μm, but can still matter in a thick piece, begins at the least direct gap of 6.78 eV.", "Some polarisation reaches 1 per μm at 7.51 eV, and at 7.70 eV all of them do, a spread of 0.18 eV. The first polarisation lies at 10° from a and the last at 24° from c, 80° apart."]}, "run_times": {"this_property": ["HSE06 single point with band energies (27 atoms, 3×3×3 k-mesh, bands at 3 k-points): 31 s on 16 vCPUs (AMD EPYC).", "r²SCAN single point with independent-particle optics, 2 runs (27 atoms, 48 k-points): 19 s (1 k-point for the optics, 59 empty bands) and 7.1 min (86 empty bands) on 16 vCPUs (AMD EPYC).", "Together these used 2.1 vCPU-hours."]}}